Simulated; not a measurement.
{"formula": "Sr3Al2Bi4", "space_group": "C2/c", "property": "band gap under pressure", "method": {"name": "r²SCAN+rVV10, from cells of slightly less and more volume with the shape and atoms relaxed, at 0 K", "program": "dft", "known_error": "In our tests of r²SCAN on nine mostly stiff crystals without moments, the gap's dE/d ln V was on average 1.0 eV from the measured one and its dE/dP 7 meV per GPa, though a soft crystal's error per GPa can be many times that."}, "notes": ["The remaining notes are on the crystal's structure and ground state.", "The ground state's two gaps alone don't show whether spin–orbit coupling has inverted the bands.", "Without spin–orbit coupling, the gap in r²SCAN+rVV10 of a compound of Pb, Bi or Po can be far wider than the real one, as it is in PbTe and Bi₂Te₃.", "With spin–orbit coupling a gap in r²SCAN+rVV10 is usually too narrow, unless the bands are inverted, so it needn't be nearer the real one than the gap without."], "caution": "Some of these results are doubtful; see the notes after them.", "values": {"gap_slope_with_pressure_meV_per_GPa": -26.0, "gap_slope_with_log_volume_eV": 0.9, "least_direct_gap_slope_with_log_volume_eV": null, "hydrostatic_bulk_modulus_GPa": 34.5}, "structure": {"cell": {"a": 14.705, "b": 11.455, "c": 7.319, "beta": 91.61}, "sites": [["Sr", "4e", 0, 0.1002, 0.25], ["Sr", "8f", 0.1235, 0.375, 0.9766], ["Al", "8f", 0.2059, 0.1229, 0.5804], ["Bi", "8f", 0.1111, 0.3278, 0.4783], ["Bi", "8f", 0.1542, 0.0889, 0.9329]], "relaxed_in": "r²SCAN+rVV10", "starting_structure": "a calculated one from the Alexandria database"}, "ground_state": {"method": "r²SCAN+rVV10", "program": "dft", "energy_above_hull_meV_per_atom": 13, "band_gap_eV": 0.53, "band_gap_with_spin_orbit_eV": 0.12, "magnetic_order": "none"}, "notes_on_the_results": {"notes": ["With 2% less and more volume (steps of 0.02 in ln V), and the shape and atoms relaxed, the pressure changes by +0.72 and −0.66 GPa, which is a bulk modulus of 34.5 GPa. Each 1% of volume changes a by 0.28%, b by 0.26% and c by 0.46%, and the angles too.", "The r²SCAN+rVV10 gap changes by −19 meV when squeezed and by +17 meV when stretched, so dE/d ln V is 0.90 eV and dE/dP is −26.0 meV per GPa.", "The least direct gap changes by +4 meV when squeezed and by −16 meV when stretched. Those make no single slope. The squeezed side alone gives a dE/d ln V of −0.19 eV and the stretched side −0.80, and neither counts as a result.", "A slope of under 1 eV in the volume is within the method's error, so even its sign is unsure.", "Spin–orbit coupling more than halves the gap in r²SCAN+rVV10, so these values, which leave it out, may be far off."]}, "run_times": {"this_property": ["r²SCAN+rVV10 relaxation in a fixed cell, 7 runs (18 atoms, 72 k-points): from 21 s (4 steps) to 63 s (5 steps) on 16 vCPUs, summing to 3.7 min.", "r²SCAN+rVV10 single point with band energies, 3 runs (18 atoms, 48 k-points): from 9 s to 25 s (both of those: bands at 42 k-points) on 16 vCPUs, summing to 48 s.", "Together these used 72 vCPU-minutes."]}}